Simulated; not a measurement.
{"material": "amorphous SiO₂/largely crystalline HfO₂ with an oxide layer of 75% Ag and 25% Be", "family": "dipole layers between amorphous silica and largely crystalline hafnia", "design": {"dopant": "Be", "codopant": "Ag", "share": 75}, "added_cations_1e14_per_cm2": {"Ag": 5.44, "Be": 1.81}, "method": "Learned potentials made this structure. NEP89 quenched the two films, and PET-MAD relaxed them, and then, with every mass set to 25 u, melted the middle of the stack at 5000 K, held it at 3200 K for 4.5 ps, cooled it to 1400 K in 9 ps and then to 100 K, and relaxed it. r²SCAN at 500 eV (PAW, Γ point, dipole correction) then relaxed it for up to 12 steps, towards 0.12 eV/Å. Atoms tagged 0 stayed where the potentials put them, and those tagged 2 moved as one body. The undoped stacks' and crystalline oxides' values were calculated beforehand in the DFT code, with the same PAW files. A threshold shift is the vacuum step of a blank, which is the same stack with a layer of HfO₂, less this stack's.", "check_against_measurements": "This method missed its check: for six elements, differences between mean shifts were 0.32 V off, where 0.25 was allowed and predicting no change gives 0.44. That supports a large change's direction, and not its size. The other quantities are unchecked. No measured shift was compared for Ag. No measured shift was compared for Be.", "limits": "There is no silicon channel, gate metal or fixed charge, and the layer was put at the interface by hand. The potentials have no explicit long-range electrostatics. PET-MAD's energies favour large dipoles more than r²SCAN's do, so it probably exaggerates differences between layers. The slab's free faces can set its gap. The melt's height is fixed by an assumed volume for each oxide, which the added thickness mostly repeats.", "note": "This is one small glass. Its step scatters from glass to glass by 0.6 to 1.2 V, depending on the layer, so only the mean of many is a prediction. A state's shares are as the DFT code divides it among the atoms, and another division would give other shares.", "zero_of_the_shifts": "The blank only adds HfO₂ to HfO₂, which should shift nothing, yet its vacuum step lies 0.26 ± 0.05 V from that of the stack with no layer, for an unknown cause. So the zero of these shifts is unsure by about that much, and those from the blank were mostly more negative than the measured ones.", "threshold_shift_of_all_cells_V": {"mean": -0.872, "standard_error": 0.078, "cells": 122, "mean_from_the_stack_with_no_layer": -0.612}, "r2SCAN": {"vacuum_step_hafnia_less_silica_eV": -0.69, "slab_gap_eV": 2.02, "highest_filled_state_shares": {"O": 0.5, "Si": 0.0, "Hf": 0.03, "Ag": 0.45, "Be": 0.01}, "lowest_empty_state_shares": {"O": 0.39, "Si": 0.01, "Hf": 0.03, "Ag": 0.56, "Be": 0.0}, "threshold_shift_V": -0.6, "largest_force_left_eV_per_angstrom": 0.107, "dopants": {"Ag": {"effective_coordination_number": 2.77, "oxygen_bond_angstrom": 2.302, "share_of_its_oxygens_on_Si": 0.29, "share_of_its_oxygens_on_Hf": 0.71}, "Be": {"effective_coordination_number": 3.36, "oxygen_bond_angstrom": 1.613, "share_of_its_oxygens_on_Si": 0.0, "share_of_its_oxygens_on_Hf": 1.0}}, "Si_O_Si_bridges": 46, "oxygens_on_one_Si": 4, "O_O_bonds": 0}, "structure_from_the_learned_potentials": {"cell_angstrom": [10.5, 10.5, 28.0], "elements": "O Si O Si O O O Si Si Si Si O O O O O O O Si O O O O O O O O Si Si O O O Si Si Si Si O O O O O Si O Si Si O O Si O O O Si Si Si O O Si O O O O O O O O O O Si Si O O Si O O O Hf Hf O O O O Hf Hf O O Hf O O O Hf Hf O Hf O O O O O O Hf Hf Hf O Hf Hf O O O O O O O O O Hf Hf Hf O O O O Hf Hf O O O Hf O O Hf O Hf Hf O Hf O O O O Hf O O O O Ag Ag Ag Be Ag Be O Ag Ag O O O O", "tags": "0001110010001000011100110010001011000011000011100001111111001111101111101221112211222212211111211122221112111111111222212222221111212121221222221111111111111", "positions_angstrom": [[5.39, 8.342, 5.7], [2.246, 3.444, 5.784], [2.34, 6.485, 7.768], [2.245, 9.025, 11.432], [9.104, 5.241, 10.538], [6.148, 9.269, 12.451], [1.194, 2.421, 5.066], [0.856, 8.887, 6.282], [7.768, 4.591, 9.92], [4.861, 2.137, 6.398], [2.404, 6.354, 6.139], [0.125, 1.775, 7.391], [9.608, 8.988, 10.293], [1.341, 10.381, 5.845], [5.27, 7.155, 8.016], [6.27, 3.005, 6.41], [5.158, 4.375, 8.259], [3.397, 4.075, 10.03], [1.602, 1.496, 11.209], [5.332, 6.703, 12.442], [3.773, 2.955, 5.492], [7.704, 4.504, 8.294], [8.699, 9.935, 12.522], [5.658, 3.821, 12.376], [3.962, 6.274, 5.77], [1.108, 8.76, 7.88], [2.29, 8.113, 10.081], [6.443, 4.4, 7.263], [5.823, 9.786, 6.314], [7.312, 9.922, 5.725], [7.437, 10.396, 10.287], [1.628, 7.661, 5.544], [6.23, 5.392, 12.155], [6.298, 2.625, 11.414], [0.986, 2.712, 8.371], [5.941, 8.342, 8.871], [6.418, 5.698, 6.271], [5.719, 9.681, 7.942], [2.419, 0.103, 11.186], [0.831, 8.883, 12.23], [4.353, 1.982, 7.95], [0.433, 1.247, 5.888], [5.031, 0.62, 5.84], [8.786, 10.09, 6.278], [9.731, 8.744, 11.933], [5.193, 8.35, 10.282], [3.529, 8.555, 12.307], [1.553, 7.498, 8.782], [9.752, 8.802, 6.015], [9.444, 0.815, 5.426], [1.853, 4.984, 5.449], [2.644, 4.187, 11.493], [0.106, 5.17, 9.988], [5.05, 8.203, 11.885], [0.185, 1.512, 11.975], [2.518, 2.632, 11.964], [7.231, 10.347, 11.906], [5.234, 2.315, 10.255], [0.121, 3.906, 9.019], [8.699, 10.322, 7.893], [7.551, 8.159, 8.969], [6.557, 5.476, 10.554], [7.501, 5.367, 13.104], [0.333, 6.596, 9.308], [1.552, 1.869, 9.616], [2.088, 3.343, 7.383], [1.165, 4.852, 11.165], [8.411, 9.509, 9.299], [4.449, 3.177, 9.109], [7.641, 3.135, 10.654], [6.697, 1.339, 12.333], [5.295, 6.881, 6.414], [6.76, 2.414, 17.391], [7.928, 0.585, 22.93], [7.6, 9.335, 21.116], [4.811, 5.717, 18.818], [7.562, 0.406, 17.496], [0.813, 7.643, 19.185], [10.368, 0.59, 22.879], [5.071, 9.342, 20.92], [4.039, 1.888, 16.895], [2.215, 5.475, 14.597], [1.237, 4.085, 21.405], [2.677, 4.084, 22.932], [5.118, 7.59, 22.878], [9.073, 5.835, 22.505], [6.083, 5.835, 17.249], [7.928, 4.085, 22.934], [2.35, 2.335, 21.117], [0.28, 2.345, 18.745], [7.264, 7.591, 17.445], [2.704, 7.207, 15.309], [7.597, 4.355, 17.578], [0.203, 5.232, 14.239], [2.678, 0.584, 22.931], [8.567, 6.185, 18.199], [6.376, 0.567, 19.229], [1.096, 0.532, 19.332], [7.6, 2.336, 21.118], [3.822, 5.834, 22.506], [3.823, 9.334, 22.505], [6.487, 4.087, 21.406], [9.295, 7.444, 12.754], [10.499, 5.706, 18.692], [10.356, 9.53, 18.75], [2.35, 9.335, 21.117], [8.194, 4.641, 15.65], [3.88, 0.674, 19.014], [8.483, 9.062, 18.163], [1.116, 4.15, 19.366], [1.546, 2.456, 17.247], [3.86, 4.0, 18.319], [6.303, 4.143, 19.286], [3.265, 9.587, 17.3], [5.089, 2.307, 18.704], [1.236, 0.585, 21.406], [9.074, 2.336, 22.507], [10.368, 4.09, 22.875], [10.322, 2.342, 20.921], [0.608, 9.11, 16.952], [7.928, 7.585, 22.931], [1.238, 7.585, 21.403], [9.073, 9.335, 22.506], [2.677, 7.584, 22.929], [10.322, 9.344, 20.919], [10.321, 5.844, 20.92], [4.748, 9.285, 18.751], [3.657, 7.355, 18.481], [9.343, 0.927, 18.253], [8.833, 6.138, 14.287], [2.35, 5.834, 21.117], [2.134, 7.812, 17.108], [6.487, 7.585, 21.405], [3.003, 4.076, 15.657], [6.487, 0.585, 21.405], [6.135, 7.583, 19.261], [7.6, 5.834, 21.119], [10.369, 7.59, 22.876], [1.027, 6.03, 17.047], [3.823, 2.334, 22.507], [5.072, 2.341, 20.923], [5.118, 4.089, 22.878], [5.118, 0.587, 22.877], [5.071, 5.844, 20.921], [10.413, 3.471, 12.937], [7.923, 2.64, 15.025], [9.506, 9.197, 15.416], [2.989, 3.181, 17.001], [9.81, 0.994, 13.995], [3.318, 0.626, 17.532], [3.061, 5.052, 12.787], [4.916, 3.017, 14.911], [0.176, 3.283, 15.744], [8.086, 7.433, 15.573], [6.102, 9.333, 17.219], [9.395, 3.795, 18.225], [8.146, 0.588, 15.547]]}, "structure_after_r2SCAN": {"cell_angstrom": [10.5, 10.5, 28.0], "elements": "O Si O Si O O O Si Si Si Si O O O O O O O Si O O O O O O O O Si Si O O O Si Si Si Si O O O O O Si O Si Si O O Si O O O Si Si Si O O Si O O O O O O O O O O Si Si O O Si O O O Hf Hf O O O O Hf Hf O O Hf O O O Hf Hf O Hf O O O O O O Hf Hf Hf O Hf Hf O O O O O O O O O Hf Hf Hf O O O O Hf Hf O O O Hf O O Hf O Hf Hf O Hf O O O O Hf O O O O Ag Ag Ag Be Ag Be O Ag Ag O O O O", "tags": "0001110010001000011100110010001011000011000011100001111111001111101111101221112211222212211111211122221112111111111222212222221111212121221222221111111111111", "positions_angstrom": [[5.39, 8.342, 5.7], [2.246, 3.444, 5.784], [2.34, 6.485, 7.768], [2.329, 9.057, 11.393], [9.123, 5.221, 10.528], [6.176, 9.287, 12.455], [1.194, 2.421, 5.066], [0.856, 8.887, 6.282], [7.794, 4.573, 9.91], [4.861, 2.137, 6.398], [2.404, 6.354, 6.139], [0.125, 1.775, 7.391], [9.708, 9.076, 10.157], [1.341, 10.381, 5.845], [5.27, 7.155, 8.016], [6.27, 3.005, 6.41], [5.158, 4.375, 8.259], [3.397, 4.066, 9.979], [1.72, 1.496, 11.129], [5.442, 6.715, 12.454], [3.773, 2.955, 5.492], [7.704, 4.504, 8.294], [8.752, 9.858, 12.441], [5.787, 3.806, 12.386], [3.962, 6.274, 5.77], [1.108, 8.76, 7.88], [2.314, 8.113, 10.063], [6.443, 4.4, 7.263], [5.823, 9.786, 6.314], [7.312, 9.922, 5.725], [7.444, 10.382, 10.268], [1.628, 7.661, 5.544], [6.329, 5.402, 12.154], [6.371, 2.607, 11.389], [0.986, 2.712, 8.371], [5.941, 8.342, 8.871], [6.418, 5.698, 6.271], [5.719, 9.681, 7.942], [2.579, 0.125, 11.129], [0.896, 8.998, 12.172], [4.353, 1.982, 7.95], [0.433, 1.247, 5.888], [5.031, 0.62, 5.84], [8.786, 10.09, 6.278], [9.825, 8.768, 11.769], [5.224, 8.34, 10.292], [3.572, 8.539, 12.287], [1.553, 7.498, 8.782], [9.752, 8.802, 6.015], [9.444, 0.815, 5.426], [1.853, 4.984, 5.449], [2.689, 4.221, 11.455], [0.123, 5.18, 9.979], [5.102, 8.196, 11.9], [0.25, 1.465, 11.764], [2.54, 2.663, 11.934], [7.283, 10.318, 11.889], [5.267, 2.335, 10.259], [0.121, 3.906, 9.019], [8.699, 10.322, 7.893], [7.557, 8.16, 8.964], [6.568, 5.435, 10.535], [7.642, 5.39, 13.028], [0.323, 6.606, 9.292], [1.659, 1.864, 9.546], [2.088, 3.343, 7.383], [1.199, 4.87, 11.132], [8.418, 9.514, 9.273], [4.462, 3.171, 9.104], [7.705, 3.102, 10.613], [6.788, 1.328, 12.312], [5.295, 6.881, 6.414], [7.51, 2.537, 17.072], [8.68, 0.748, 22.554], [8.352, 9.498, 20.74], [5.537, 5.879, 18.459], [8.302, 0.537, 17.186], [1.577, 7.791, 18.777], [11.121, 0.753, 22.503], [5.824, 9.505, 20.544], [4.764, 2.08, 16.51], [2.563, 5.672, 14.571], [1.99, 4.248, 21.029], [3.429, 4.247, 22.555], [5.871, 7.753, 22.502], [9.826, 5.998, 22.129], [6.817, 5.994, 16.919], [8.68, 4.248, 22.558], [3.103, 2.498, 20.741], [1.018, 2.499, 18.393], [7.99, 7.742, 17.133], [3.372, 7.409, 14.977], [8.325, 4.488, 17.258], [0.577, 5.358, 14.028], [3.43, 0.747, 22.555], [9.31, 6.324, 17.854], [7.084, 0.698, 18.88], [1.856, 0.69, 18.963], [8.352, 2.5, 20.742], [4.575, 5.998, 22.13], [4.576, 9.497, 22.129], [7.24, 4.25, 21.03], [9.463, 7.34, 12.341], [11.245, 5.866, 18.297], [11.098, 9.709, 18.398], [3.102, 9.498, 20.741], [8.721, 4.646, 15.329], [4.606, 0.859, 18.633], [9.241, 9.196, 17.808], [1.854, 4.32, 18.979], [2.268, 2.536, 16.891], [4.572, 4.159, 17.987], [7.02, 4.295, 18.926], [4.029, 9.779, 16.909], [5.819, 2.478, 18.335], [1.989, 0.748, 21.03], [9.826, 2.499, 22.131], [11.121, 4.254, 22.499], [11.075, 2.506, 20.545], [1.384, 9.353, 16.608], [8.681, 7.748, 22.554], [1.99, 7.749, 21.027], [9.826, 9.498, 22.13], [3.43, 7.747, 22.553], [11.074, 9.508, 20.543], [11.074, 6.007, 20.544], [5.497, 9.477, 18.392], [4.406, 7.533, 18.116], [10.074, 1.078, 17.952], [9.196, 6.154, 13.992], [3.102, 5.997, 20.74], [2.9, 8.048, 16.766], [7.24, 7.748, 21.029], [3.56, 4.279, 15.414], [7.239, 0.748, 21.028], [6.87, 7.752, 18.907], [8.353, 5.998, 20.743], [11.121, 7.754, 22.5], [1.726, 6.204, 16.593], [4.575, 2.498, 22.131], [5.825, 2.504, 20.546], [5.87, 4.252, 22.502], [5.871, 0.75, 22.501], [5.824, 6.007, 20.545], [10.38, 3.542, 12.761], [8.187, 2.686, 14.55], [10.365, 9.101, 15.06], [3.662, 3.353, 16.684], [10.135, 0.989, 13.701], [4.036, 0.819, 17.158], [3.212, 5.12, 12.655], [5.294, 2.991, 14.502], [0.719, 3.109, 15.357], [8.729, 7.579, 15.234], [6.844, 9.483, 16.873], [10.183, 3.955, 17.753], [8.876, 0.632, 15.283]]}, "run_times": ["melt and quench of 2 cells with the learned potential PET-MAD, 64 runs (157 atoms): 2,013 to 5,368 s each on 4 vCPUs (AMD EPYC, Intel Xeon).", "r²SCAN relaxation, 124 runs (157 atoms): 107 to 749 s each on 16 vCPUs (AMD EPYC, Intel Xeon).", "HSE06 single point, 4 runs (157 atoms): 592 to 692 s each on 16 vCPUs (AMD EPYC)."]}